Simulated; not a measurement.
{"formula": "Cs2NpBr6", "space_group": "Fm-3m", "property": "Mössbauer parameters", "of": {"nucleus": "237Np"}, "method": {"name": "r²SCAN", "program": "dft", "known_error": "In our tests its isomer shifts missed 6 measured ones by 6 mm/s on average, of a range of 92."}, "notes": ["The parameters are for atoms at rest. They are calculated with harder PAW data than usual. Velocities are for the γ ray of 59.54 keV. They are calculated without the U, on the structure and in the magnetic order that r²SCAN+U gave. The coupling is eQVzz, for the ground level's tabulated quadrupole moment Q of +3886 mb (Stone, IAEA, INDC(NDS)-0833, 2021).", "The isomer shift is against NpAl₂, from the density at the nucleus by a straight line that is fitted to the measured shifts of 6 sites. So few sites, of which only one is in a metal, make the known error itself unsure. The one of Np(VI) was missed by 16 mm/s when it was left out of the fit. We haven't compared this nucleus's calculated couplings with measured ones.", "Spin–orbit coupling is left out, which can move the gradients at and beside Np. In our tests it moved some heavy elements' by next to nothing, and Bi's in Bi₂Se₃ by over half.", "The gradients are those of the magnetic state, whose order, uneven filling of the orbitals or slight distortion can give a site a gradient or an asymmetry that the structure's symmetry forbids.", "The remaining notes are on the crystal's structure and ground state.", "One compound that might be among its lowest competing phases, CsNp₂Br₇ (structure by analogy, space group Pnma, with 40 atoms in its primitive cell), went uncalculated, so the energy above the hull may be too low.", "The ground state's moments on neptunium are the spins alone, without the orbital moments that spin–orbit coupling brings. The real moments on neptunium, and their order, may be quite different, or they may vanish.", "With spin–orbit coupling a gap in r²SCAN+U is usually too narrow, so it needn't be nearer the real one than the gap without.", "r²SCAN+U can choose the wrong magnetic order, or give one to a crystal that really has none."], "caution": "The crystal's structure or ground state is in some doubt; see the notes after the results.", "structure": {"cell": {"a": 11.193}, "sites": [["Cs", "8c", 0.25, 0.25, 0.25], ["Np", "4a", 0, 0, 0], ["Br", "24e", 0.2473, 0, 0]], "relaxed_in": "r²SCAN+U (U = 1 eV on Np)", "starting_structure": "a calculated one from the Materials Project"}, "values": {"sites": {"Np": {"isomer_shift_mm_per_s": -3, "quadrupole_coupling_mm_per_s": null}}}, "ground_state": {"method": "r²SCAN+U", "program": "dft", "energy_above_hull_meV_per_atom": 0, "magnetic_order": "antiferromagnetic"}, "notes_on_the_results": {"notes": ["At Np the calculation gives a quadrupole coupling eQVzz of +0.05 mm/s, from Vzz = +0.023 along ⟨100⟩ (towards a neighbouring Br) and η = 0, with Vzz in 10²¹ V/m².", "No quadrupole coupling is given as a value, since the f shell may be partly filled, and this calculation can't be relied on for which of its orbitals are filled.", "No hyperfine field is given, since at Np it usually comes mostly from the 5f electrons' orbital moment, which needs spin–orbit coupling.", "The structure's symmetry would allow no gradient at Np, but the magnetic order, or a distortion too slight to be shown, breaks that symmetry.", "The remaining notes are on the crystal's structure and ground state.", "The crystal's relaxation began in space group I4/mmm with 9 atoms in the primitive cell, and ended within 0.03 Å of the higher symmetry of space group Fm-3m.", "The spins lie 7.9 Å or more apart and hardly couple, so they would be paramagnetic at all but the lowest temperatures.", "The electrons with a U may settle in several states, and this is the lowest that a search found in this cell."]}, "run_times": {"this_property": ["r²SCAN single point (18 atoms, 18 k-points, spin-polarised): 42 s on 4 vCPUs (AMD EPYC).", "r²SCAN single point (18 atoms, 64 k-points, spin-polarised): 34 s on 16 vCPUs (AMD EPYC).", "r²SCAN single point with electric field gradients (18 atoms, 64 k-points, spin-polarised, 800 eV cutoff): 2.1 min on 16 vCPUs (AMD EPYC).", "Together these used 45 vCPU-minutes."]}}